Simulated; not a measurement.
{"formula": "C10H6F4O4", "space_group": "P2_1/c", "property": "effective masses", "method": {"name": "r²SCAN+rVV10 without spin–orbit coupling or phonons, as the bare bands' conductivity masses, averaged over each edge's carriers at 300 K", "program": "The DFT code and BoltzTraP2 26.3.1"}, "notes": ["A carrier's mass is the harmonic mean over directions.", "The distance to the next band is the least at one k-point, among the states within 0.1 eV of the edge.", "Values are capped at 50 mₑ. A heavier mass is only rough, and the interpolation's noise can make it far too light.", "Coordinates of k are in the reciprocal axes of the conventional cell.", "The remaining notes are on the crystal's structure and ground state.", "In a crystal of molecules, the gap in r²SCAN+rVV10 was typically 35 to 45% narrower than by G₀W₀ in our tests."], "values": {"electron_mass_mₑ": 8.1, "electron_masses_by_direction_mₑ": {"along b": 5.0, "at 18° from c": 8.5, "at 18° from the normal to the bc plane": 19}, "electron_density_of_states_mass_mₑ": 11, "effective_density_of_conduction_states_at_300_K_per_cm3": 8.9e+20, "conduction_bottom_at": "near k = (0, 0.44, 0)", "distance_to_the_next_conduction_band_eV": 0.0, "hole_mass_mₑ": 9.1, "hole_masses_by_direction_mₑ": {"along a": 3.1, "along b": "over 50", "normal to the ab plane": "over 50"}, "hole_density_of_states_mass_mₑ": 13, "effective_density_of_valence_states_at_300_K_per_cm3": 1.2e+21, "valence_top_at": "Γ", "distance_to_the_next_valence_band_eV": 0.0}, "structure": {"cell": {"a": 6.25, "b": 4.607, "c": 17.189, "beta": 107.52}, "sites": [["C", "4e", 0.024, 0.2037, 0.4412], ["C", "4e", 0.0417, 0.0839, 0.878], ["C", "4e", 0.1815, 0.5715, 0.0654], ["C", "4e", 0.205, 0.1275, 0.5082], ["C", "4e", 0.2728, 0.597, 0.304], ["H", "4e", 0.1607, -0.0336, 0.7448], ["H", "4e", 0.2405, 0.8196, 0.3186], ["H", "4e", 0.4469, 0.5699, 0.306], ["O", "4e", 0.1094, 0.0778, 0.1574], ["O", "4e", 0.2401, 0.0991, 0.8652], ["F", "4e", 0.3578, 0.6184, 0.1301], ["F", "4e", 0.4029, 0.2423, 0.0223]], "relaxed_in": "r²SCAN+rVV10", "starting_structure": "a measured one from the Crystallography Open Database"}, "ground_state": {"method": "r²SCAN+rVV10", "program": "dft", "energy_above_hull_meV_per_atom": 318, "magnetic_order": "none"}, "notes_on_the_results": {"notes": ["Holes, whose edge lies at Γ: 3.15 mₑ along a, 97 along b and 5200 normal to the ab plane, with a harmonic mean of 9.14. Their density-of-states mass, with all bands and valleys, is 13.4 mₑ. Two bands meet at the edge, to within 5 meV.", "The remaining notes are on the crystal's structure and ground state.", "Its volume ends 9% smaller than in the measured structure from which it began. The calculation leaves out thermal and zero-point expansion."], "on_the_method": {"known_error": "We have no test on crystals of molecules or on bands as narrow as its electrons' and holes', whose masses depend strongly on the functional, and whose real carriers often hop as small polarons."}}, "run_times": {"this_property": ["r²SCAN+rVV10 single point with band energies, 7 runs (48 atoms, 24 k-points): from 10 s (bands at 12 k-points) to 79 s (bands at 320 k-points) on 16 vCPUs (Intel Xeon), summing to 4.5 min.", "BoltzTraP2, band interpolation and Boltzmann transport (48 atoms, 4 bands, 533 irreducible k-points): 13 s on 4 vCPUs (Intel Xeon).", "Together these used 72 vCPU-minutes."]}}